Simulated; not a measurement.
{"step": "Si–F + H₂O → Si–OH + HF", "site": "a dangling bond on Si, backed by three Si", "place": "0.7 Å into the Si from interface 2, Si(001) under SiO₂", "stack": "SiO₂ on Si(001)", "series": ["water at one passivated site (at H137, a dangling bond on Si, backed by three Si) in a stack of SiO₂ on Si(001), by the passivant", "the step X–F + H₂O → X–OH + HF (X is the site's own atom), at the dangling bonds in a stack of SiO₂ on Si(001)"], "model": "The clean cell has 258 atoms and is 12.2 × 12.2 Å in the plane. It repeats 18 Å of Si and 12 Å of amorphous SiO₂, with no vacuum. In the plane the Si has r²SCAN's lattice constant (a = 5.444 Å). The film is one small, fully bonded network of about 2.3 g/cm³, which stands in for the glass. The channel's atoms with one, two and three bonds to O number 2, 6 and 2 at interface 1, and 4, 5 and 2 at interface 2. The cell is one of 48 networks that were annealed by switching bonds under a model of springs, with six H atoms on chosen sorts of site. The learned potential PET-MAD relaxed the lowest, and r²SCAN chose among eight for a low energy, a clean gap, a small field in the channel and a usual density. The cell was aged until 47 anneals and pushes with PET-MAD proposed nothing that r²SCAN put 0.01 eV lower. r²SCAN then relaxed its atoms and its period. A real interface has many local structures, and this is only one.", "method": "Plane-wave PAW DFT in our DFT code, with waves that fade out about a cutoff of 510 eV and end at 561, the one k-point (¼, ¼, ¼) and 0.01 eV of Gaussian smearing. A model of springs sketched routes for this step, with its possible partners and the sides from which they meet. A learned potential followed those, and proposed 4 routes. The meta-GGA r²SCAN took a single point at each one's top, and relaxed the ends of each, with all atoms free in a fixed lattice. It ran a climbing-image nudged elastic band of five inner images on 2 of them, and the one with about the lowest top is given, with a preference for the named bonds and for low ends. The screened hybrid HSE06 then relaxed that route's ends and band again. The values in the double range-separated hybrid HISS are single points on HSE06's structures. The values in r²SCAN+rVV10 and the GGA RPBE are single points on r²SCAN's structures. The periodic images of each stage's fitted dipole are removed by this study's own model of layered dielectrics. Every functional's start, top and end were solved with a search for lower electronic states. This is one step at one site of one model, and another mechanism can be lower. The energies have no vibrations, tunnelling or temperature.", "known_errors": "Against 10 measured activation energies of H₂'s reaction with dangling bonds and of the H's loss, with zero-point terms, HSE06 was 0.35 eV off on average (16% of their size). That missed our marks, but beat predicting no change between like cases. The others' mean misses were: HISS 0.36 eV (17%), r²SCAN 0.39 eV (18%). At the Si and Ge of a channel, its barriers counted from H₂ in the gas were on average 0.33 eV too low (21%), and its energies to free an H atom 0.48 eV too high (18%). Some of the measured barriers count from H₂ dissolved in the oxide, which could move that first error by 0.1 eV (6%) either way. Those are all in Si, SiGe, SiC or SiO₂, and no other material's, passivant's or step's energy was checked. In 162 cases drawn at random, a wider search from another seed found a top over 0.1 eV lower in r²SCAN for 11, by up to 1.05 eV (65% of its barrier). In 124 cases, VASP's r²SCAN barrier on the same structures differed by 0.01 eV on average (0.9%). A site alone was relaxed once from the clean stack's structure, with no search for lower forms. ", "conventions": "The reaction energy is the end's less the start's. Each is this route's own local minimum, with the reactants or the products side by side, and their lowest form can lie well under it. Atoms keep their numbers in the clean stack, but for added ones and the site's own H, which follow those, and z runs across the layers. Each near atom is given in one periodic image, so a bond may cross the cell's edge. An IAO charge is an atom's charge in our DFT code's intrinsic atomic orbitals.", "bonds_in_HSE06": {"broken": ["Si1–F259", "O260–H262"], "formed": ["Si1–O260", "F259–H262"]}, "barrier_eV": {"HSE06": 1.15, "HISS": 1.27, "r²SCAN": 1.14, "r²SCAN+rVV10": 1.13, "RPBE": 1.03}, "reverse_barrier_eV": {"HSE06": 0.93, "HISS": 1.03, "r²SCAN": 0.89, "r²SCAN+rVV10": 0.88, "RPBE": 0.84}, "reaction_energy_eV": {"HSE06": 0.21, "HISS": 0.25, "r²SCAN": 0.25, "r²SCAN+rVV10": 0.25, "RPBE": 0.19}, "eV over the neutral passivated site alone and H₂O in the gas": {"start": {"HSE06": -0.03, "HISS": -0.1, "r²SCAN": -0.24, "r²SCAN+rVV10": -0.44, "RPBE": 0.38}, "top": {"HSE06": 1.12, "HISS": 1.17, "r²SCAN": 0.9, "r²SCAN+rVV10": 0.69, "RPBE": 1.41}, "end": {"HSE06": 0.19, "HISS": 0.15, "r²SCAN": 0.02, "r²SCAN+rVV10": -0.19, "RPBE": 0.57}}, "agreement_of_the_functionals": {"spread_of_the_barrier": "0.24 eV, or 21% of HSE06's barrier", "all_give_the_reaction_energy_one_sign": true}, "paths": {"HSE06": {"distance_along_it_angstrom": [0.0, 2.28, 4.12, 6.03, 7.72, 9.37, 11.02], "uncorrected_energy_eV": [0.0, 0.17, 0.47, 0.79, 1.15, 0.37, 0.22], "lengths_angstrom": {"Si1–F259": [1.61, 1.61, 1.61, 1.63, 2.08, 3.28, 3.75], "Si1–O260": [3.69, 4.06, 3.8, 2.31, 1.79, 1.68, 1.67], "F259–H262": [3.4, 2.64, 1.92, 2.19, 1.26, 0.95, 0.95], "O260–H262": [0.96, 0.96, 0.96, 0.96, 1.1, 1.58, 1.58]}}, "r²SCAN": {"distance_along_it_angstrom": [0.0, 1.98, 3.59, 5.65, 7.34, 8.96, 10.61], "uncorrected_energy_eV": [0.0, 0.15, 0.37, 0.78, 1.14, 0.41, 0.26], "lengths_angstrom": {"Si1–F259": [1.62, 1.61, 1.61, 1.64, 2.09, 3.27, 3.75], "Si1–O260": [3.61, 3.9, 3.87, 2.33, 1.79, 1.68, 1.67], "F259–H262": [3.4, 2.53, 2.02, 2.19, 1.28, 0.95, 0.95], "O260–H262": [0.96, 0.96, 0.96, 0.96, 1.1, 1.58, 1.58]}}}, "hydrogen's_vibrations_in_r²SCAN": {"moving_atoms_with_all_others_held": ["H262"], "harmonic_modes_per_cm": {"start": [403, 1159, 3675], "top": [447, 1128, 2048], "end": [742, 852, 3284]}, "note": "The top's unstable mode needs atoms that are held here, so it isn't among these, and the top's zero-point term keeps a mode too many.", "zero_point_energy_to_add_eV": {"barrier": {"H": -0.1, "D": -0.071}, "reverse_barrier": {"H": -0.078, "D": -0.055}, "reaction_energy": {"H": -0.022, "D": -0.016}}}, "rates": {"about": "Estimates as (kT/h) exp(−barrier/kT), with any zero-point term above, and with no entropy or tunnelling. They are for atoms that already lie as at that end, so the supply of a reactant isn't in them. A barrier under 0.15 eV has none, nor has a path with no top between its ends, or an end that is held or that lies over a dip. The isotope ratio is from the harmonic partition functions of the modes above. An error of 0.1 eV is a factor of 18 at 125 °C, and of 6 at 400 °C.", "forward at 125 °C": {"log10_per_second": {"HSE06": -0.4, "HISS": -1.9, "r²SCAN": -0.2, "r²SCAN+rVV10": -0.1, "RPBE": 1.1}, "spread_in_decades": 3.0, "rate_over_that_with_D_for_every_moving_H": 2.4}, "forward at 400 °C": {"log10_per_second": {"HSE06": 5.3, "HISS": 4.4, "r²SCAN": 5.4, "r²SCAN+rVV10": 5.4, "RPBE": 6.2}, "spread_in_decades": 1.8, "rate_over_that_with_D_for_every_moving_H": 1.6}, "reverse at 125 °C": {"log10_per_second": {"HSE06": 2.1, "HISS": 0.9, "r²SCAN": 2.6, "r²SCAN+rVV10": 2.8, "RPBE": 3.3}, "spread_in_decades": 2.4, "rate_over_that_with_D_for_every_moving_H": 1.9}, "reverse at 400 °C": {"log10_per_second": {"HSE06": 6.8, "HISS": 6.0, "r²SCAN": 7.1, "r²SCAN+rVV10": 7.1, "RPBE": 7.4}, "spread_in_decades": 1.4, "rate_over_that_with_D_for_every_moving_H": 1.4}}, "electrons_in_HSE06": {"gap of Si, eV": 1.13, "start": {"iao_charges": {"F259": -0.53, "O260": -0.79, "H261": 0.4, "H262": 0.39, "Si1": 0.6}, "localised orbitals over the valence edge of Si": [{"eV": -3.18, "spin": "both", "filling": 1.0, "largest_shares": {"O260": 0.32}}]}, "top": {"iao_charges": {"F259": -0.58, "O260": -0.69, "H261": 0.41, "H262": 0.43, "Si1": 0.6}}, "end": {"iao_charges": {"F259": -0.53, "O260": -0.79, "H261": 0.4, "H262": 0.45, "Si1": 0.53}}}, "ends_in_HSE06": {"start": [{"atom": "F259", "bonds_angstrom": {"Si1": 1.615}}, {"atom": "O260", "bonds_angstrom": {"H261": 0.958, "H262": 0.96}, "bond_angles_degrees": [106.3]}, {"atom": "H261", "bonds_angstrom": {"O260": 0.958}}, {"atom": "H262", "bonds_angstrom": {"O260": 0.96}}, {"atom": "Si1", "bonds_angstrom": {"F259": 1.615, "Si11": 2.322, "Si13": 2.353, "Si9": 2.45}, "bond_angles_degrees": [103.7, 106.1, 106.6, 112.1, 113.1, 114.3]}], "end": [{"atom": "F259", "bonds_angstrom": {"H262": 0.947}}, {"atom": "O260", "bonds_angstrom": {"H261": 0.966, "Si1": 1.667}, "bond_angles_degrees": [121.9]}, {"atom": "H261", "bonds_angstrom": {"O260": 0.966}}, {"atom": "H262", "bonds_angstrom": {"F259": 0.947}}, {"atom": "Si1", "bonds_angstrom": {"O260": 1.667, "Si11": 2.327, "Si13": 2.374, "Si9": 2.433}, "bond_angles_degrees": [101.6, 104.4, 107.0, 110.9, 112.0, 120.3]}]}, "near_atoms_in_HSE06_angstrom": {"start": {"H262": [-1.1, -0.79, -2.0], "O260": [-1.32, -0.28, -1.21], "F259": [0.53, 0.52, 0.68], "H261": [-0.52, 0.19, -0.97], "Si1": [0.06, 0.17, 2.19], "O227": [2.49, -0.39, -0.91], "O190": [2.11, 2.27, -0.96], "Si9": [-2.3, -0.47, 2.28], "O188": [-3.07, -1.11, 0.99], "O233": [1.02, -2.62, -1.92], "Si173": [3.2, 1.08, -0.69], "O206": [-2.79, 2.04, -0.7], "O184": [-1.26, 3.54, 0.89], "Si13": [1.48, -1.34, 3.31], "O214": [0.62, 0.4, -3.8], "Si11": [0.27, 2.13, 3.41], "O178": [3.83, 1.26, 0.79], "O244": [-1.33, -1.42, -3.77], "O187": [-4.12, -0.32, -1.23], "Si161": [-3.69, 1.15, -1.71], "Si10": [-0.09, 3.91, 2.01], "Si150": [1.82, 3.45, -2.04], "Si174": [-4.27, -1.39, -0.05], "O248": [-3.06, 1.16, -3.2], "Si146": [-0.46, -0.41, -4.69], "O228": [-2.39, -3.44, -2.58], "Si30": [-0.24, -1.98, 4.81], "Si175": [-1.61, -3.01, -3.9]}, "top, those over 0.1 Å from the start": {"H262": [0.0, 0.0, 0.0], "O260": [0.24, 0.96, 0.49], "F259": [-0.15, -1.19, 0.4], "H261": [-0.3, 1.74, 0.32], "Si1": [-0.02, 0.1, 2.03], "O227": [2.43, -0.4, -0.82], "O184": [-1.21, 3.42, 0.86], "Si13": [1.48, -1.32, 3.2], "O187": [-4.03, -0.37, -1.29]}, "end, those over 0.1 Å from the start": {"H262": [-0.67, -0.05, -0.66], "O260": [0.24, 0.5, 0.51], "F259": [-1.22, -0.38, -1.36], "H261": [0.7, 1.29, 0.19], "O190": [2.04, 2.23, -0.88], "O244": [-1.46, -1.42, -3.88]}}, "other_routes_in_r²SCAN": ["Its top lies 0.02 eV over the given one's."], "run_times": ["r²SCAN relaxation in our DFT code (258 atoms): 66 s on 16 vCPUs (AMD EPYC).", "r²SCAN single point with a search for lower states in our DFT code, 5 runs (258 to 261 atoms): 119 to 773 s each on 16 vCPUs (AMD EPYC, Intel Xeon).", "sketches of the reaction's routes from a model of springs, 2 runs: 4 to 6 s each on 2 vCPUs (AMD EPYC).", "searches for saddles and their ends with a learned potential, and not DFT, 2 runs (261 atoms): 75 to 185 s each on one shared H100.", "r²SCAN single point in our DFT code, 14 runs (261 atoms): 35 to 111 s each on 16 vCPUs (AMD EPYC, AMD EPYC 9755, Intel Xeon).", "r²SCAN relaxation of a reaction's end in our DFT code, 29 runs (258 to 261 atoms): 80 to 551 s each on 16 vCPUs (AMD EPYC, AMD EPYC 9755, Intel Xeon, Intel Xeon 6975P-C).", "r²SCAN elastic band in our DFT code, 6 runs (261 atoms): 1,963 to 3,146 s each on 16 vCPUs (Intel Xeon).", "HSE06 relaxation in our DFT code (258 atoms): 20 s on one H100.", "HSE06 single point with a search for lower states in our DFT code (258 atoms): 34 s on one H200.", "HSE06 relaxation of a reaction's end in our DFT code, 3 runs (258 to 261 atoms): 342 to 814 s each on 16 vCPUs (AMD EPYC, Intel Xeon).", "HSE06 elastic band in our DFT code (261 atoms): 3,577 s on 32 vCPUs (AMD EPYC 9755).", "HSE06 single point with a search for lower states in our DFT code, 4 runs (258 to 261 atoms): 501 to 810 s each on 32 vCPUs (AMD EPYC, Intel Xeon).", "HISS single point with a search for lower states in our DFT code, 4 runs (258 to 261 atoms): 654 to 3,027 s each on 32 vCPUs (AMD EPYC, Intel Xeon).", "HISS single point with a search for lower states in our DFT code (258 atoms): 60 s on one H200.", "RPBE single point with a search for lower states in our DFT code, 5 runs (258 to 261 atoms): 65 to 613 s each on 16 vCPUs (AMD EPYC, Intel Xeon).", "r²SCAN+rVV10 single point with a search for lower states in our DFT code, 5 runs (258 to 261 atoms): 100 to 345 s each on 16 vCPUs (AMD EPYC, Intel Xeon, Intel Xeon 6975P-C).", "r²SCAN displacements of hydrogen in our DFT code, 3 runs (261 atoms): 265 to 901 s each on 16 vCPUs (Intel Xeon, Intel Xeon 6975P-C).", "search of the reaction's routes with the learned potential PET-MAD (261 atoms): 1,052 s on 16 vCPUs (Intel Xeon)."]}